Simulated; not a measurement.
{"formula": "Fe15Pd", "space_group": "Pm-3m", "property": "electric field gradients and quadrupole couplings", "method": {"name": "r²SCAN", "program": "dft", "known_error": "In our tests on 74 crystals, none a known magnet or with a U, 83 quadrupole couplings lay typically 10% from the measured ones, but small ones can be far off, and in four salts with nearly degenerate d orbitals Fe's Mössbauer splittings were mostly 1.6 to 3 times too large."}, "notes": ["The gradients are for atoms at rest. Vzz is the tensor's principal value of largest size. A site's number counts its element's sites in the structure's order.", "The gradients are those of the magnetic state, whose order, uneven filling of the orbitals or slight distortion can give a site a gradient or an asymmetry that the structure's symmetry forbids. Where it makes a site's atoms differ, the largest is given.", "The remaining notes are on the crystal's structure and ground state.", "r²SCAN puts the magnetic metals Cr, Fe and Co too low in energy beside many of their compounds, so one that has been made can seem unstable, most of all where that element is among its competing phases.", "r²SCAN can give a metal moments that are too large, or that the real one lacks, and can choose the wrong order."], "values": {"sites": {"Fe1": {"Vzz_1e21_V_per_m2": 0.0}, "Fe2": {"Vzz_1e21_V_per_m2": 2.55, "asymmetry": 0.0, "Vzz_axis": "along ⟨100⟩"}, "Fe3": {"Vzz_1e21_V_per_m2": 0.14, "asymmetry": 0.0, "Vzz_axis": "along ⟨100⟩"}, "Fe4": {"Vzz_1e21_V_per_m2": 1.3, "asymmetry": 0.0, "Vzz_axis": "along ⟨111⟩ (along its bonds to Fe and Pd)"}, "Pd": {"Vzz_1e21_V_per_m2": 0.0}}}, "structure": {"cell": {"a": 5.763}, "sites": [["Fe", "1a", 0, 0, 0], ["Fe", "3c", 0, 0.5, 0.5], ["Fe", "3d", 0.5, 0, 0], ["Fe", "8g", 0.2455, 0.2455, 0.2455], ["Pd", "1b", 0.5, 0.5, 0.5]], "relaxed_in": "r²SCAN", "starting_structure": "a calculated one, made by putting other elements into a structure from the Materials Project or the Crystallography Open Database and relaxing it with the learned potential PET-OMat"}, "ground_state": {"method": "r²SCAN", "program": "dft", "energy_above_hull_meV_per_atom": 1, "magnetic_order": "ferromagnetic"}, "notes_on_the_results": {"notes": ["By Löwdin's projections, Fe2's d orbitals hold 6.80 electrons, and dxy + dx²−y² − (dxz + dyz)/2 − dz² is +0.03, with z along the axis of Vzz; Fe3's d orbitals hold 6.78 electrons, and dxy + dx²−y² − (dxz + dyz)/2 − dz² is 0.00, with z along the axis of Vzz; Fe4's d orbitals hold 6.73 electrons, and dxy + dx²−y² − (dxz + dyz)/2 − dz² is +0.08, with z along the axis of Vzz. These counts move charge from anions to cations, so they compare only between sites with like neighbours, and to about 0.03 electron. A positive imbalance makes Vzz more positive, but uneven p orbitals, which aren't counted, often outweigh it."]}, "run_times": {"this_property": ["r²SCAN single point with electric field gradients, 2 runs (16 atoms, spin-polarised): 24 s (500 k-points) and 43 s (11×11×11 k-mesh) on 16 vCPUs (AMD EPYC).", "r²SCAN single point (16 atoms, 1,024 k-points, spin-polarised): 63 s on 16 vCPUs (AMD EPYC).", "Together these used 35 vCPU-minutes."]}}